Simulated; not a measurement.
{"formula": "Sr2BiSnS5", "space_group": "Cmc2_1", "property": "band gap", "method": {"name": "HSE06, without phonons or spin–orbit coupling, but for the values that name the coupling", "program": "dft", "known_error": "In our tests HSE06 closed several narrow gaps, of up to 0.3 eV, and an optical one of 0.75 eV. A zero can also be false where the real crystal has a lower symmetry."}, "notes": ["The calculation keeps the crystal's symmetry, so it could miss a gap that needs orbitals or charges to order, or atoms to pair."], "structure": {"cell": {"a": 4.372, "b": 17.597, "c": 11.935}, "sites": [["Sr", "4a", 0, 0.1117, 0], ["Sr", "4a", 0, 0.1264, 0.3738], ["Bi", "4a", 0, 0.2184, 0.6599], ["Sn", "4a", 0, 0.4476, 0.229], ["S", "4a", 0, 0.0429, 0.6338], ["S", "4a", 0, 0.2833, 0.0105], ["S", "4a", 0, 0.3159, 0.3205], ["S", "4a", 0, 0.3648, 0.6825], ["S", "4a", 0, 0.4955, 0.9146]], "relaxed_in": "r²SCAN+rVV10", "starting_structure": "a calculated one from the Alexandria database"}, "values": {"band_gap_eV": 0.0, "band_gap_with_spin_orbit_eV": 0.0}, "ground_state": {"method": "r²SCAN+rVV10", "program": "dft", "energy_above_hull_meV_per_atom": 75, "band_gap_eV": 0.0, "band_gap_with_spin_orbit_eV": 0.0, "magnetic_order": "none"}, "notes_on_the_results": {"notes": ["When HSE06 is made self-consistent with spin–orbit coupling, there is still no gap."]}, "run_times": {"this_property": ["HSE06 single point with band energies (18 atoms, 48 k-points, bands at 5 k-points): 58 s on 32 vCPUs (Intel Xeon).", "r²SCAN+SOC single point with band energies (18 atoms, 81 k-points, with a search for the band edges over many further k-points): 61 s on 16 vCPUs (Intel Xeon).", "HSE06+SOC single point with band energies (18 atoms, 48 k-points, bands at 2 k-points): 10 min on 16 vCPUs (Intel Xeon).", "r²SCAN single point (18 atoms, 24 k-points): 19 s on 4 vCPUs (Intel Xeon).", "r²SCAN single point (18 atoms, 240 k-points): 35 s on 16 vCPUs (Intel Xeon).", "r²SCAN single point with band energies (18 atoms, 120 k-points, bands at 118 k-points): 42 s on 16 vCPUs (Intel Xeon).", "Together these used 3.9 vCPU-hours."]}}